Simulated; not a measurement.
{"formula": "LiCm2IrO6", "space_group": "P2_1/c", "property": "Mössbauer parameters", "of": {"nucleus": "193Ir"}, "method": {"name": "r²SCAN", "program": "dft", "known_error": "These runs use the DFT code's usual PAW data, as the ground state did."}, "notes": ["The hyperfine field rests on the calculated magnetic order, leaves out its orbital and dipolar parts, which can be as large, and isn't given as a value. It has hardly been tested at this nucleus, and may be several times off.", "Spin–orbit coupling is left out, which can move the gradients at and beside Cm and Ir. In our tests it moved some heavy elements' by next to nothing, and Bi's in Bi₂Se₃ by over half.", "The gradients are those of the magnetic state, whose order, uneven filling of the orbitals or slight distortion can give a site a gradient or an asymmetry that the structure's symmetry forbids.", "The gradient at Ir depends on how its open d shell is filled, which spin–orbit coupling, left out here, can change. In our tests on four salts of Fe with nearly degenerate d orbitals, the splittings were mostly 1.6 to 3 times too large.", "The remaining notes are on the crystal's structure and ground state.", "Nearly all the compounds of Cm from which the hull is built are copies of like elements' compounds, so a missing competing phase is likelier than usual.", "Without a U, r²SCAN can turn an insulating oxide or halide with moments into a metal.", "The magnetic orders were compared without spin–orbit coupling, which is strong on Ir, and can change which is lowest.", "r²SCAN can give a metal moments that are too large, or that the real one lacks, and can choose the wrong order."], "structure": {"cell": {"a": 5.351, "b": 5.762, "c": 9.275, "beta": 123.91}, "sites": [["Li", "2a", 0, 0, 0], ["Cm", "4e", 0.2278, 0.076, 0.7459], ["Ir", "2d", 0.5, 0, 0.5], ["O", "4e", 0.1451, 0.1852, 0.4508], ["O", "4e", 0.2749, 0.7117, 0.4465], ["O", "4e", 0.3537, 0.0331, 0.2509]], "relaxed_in": "r²SCAN", "starting_structure": "a guess, made by putting other elements into another crystal's structure, with its cell estimated from like compounds, by learned potentials and a fit to DFT's volumes"}, "values": {"sites": {"Ir": {"isomer_shift_mm_per_s": -0.14, "quadrupole_splitting_mm_per_s": 2.94, "Vzz_1e21_V_per_m2": 18.5, "asymmetry": 0.44, "Vzz_axis": "towards a neighbouring O", "contact_hyperfine_field_T": null}}}, "ground_state": {"method": "r²SCAN", "program": "dft", "energy_above_hull_meV_per_atom": 0, "magnetic_order": "ferrimagnetic"}, "notes_on_the_results": {"notes": ["The parameters are for atoms at rest. Velocities are for the γ ray of 73 keV. The splitting has the sign of eQVzz, for the ground level's tabulated quadrupole moment Q of +751 mb (Stone, IAEA, INDC(NDS)-0833, 2021).", "At Ir the calculation gives a contact hyperfine field of +56.8 T, counted as positive along the crystal's net spin moment.", "By Löwdin's projections in the DFT code, Ir's d orbitals hold 6.84 electrons, and dxy + dx²−y² − (dxz + dyz)/2 − dz² is +0.36, with z along the axis of Vzz. These counts move charge from anions to cations, so they compare only between sites with like neighbours, and to about 0.03 electron. A positive imbalance makes Vzz more positive, but uneven p orbitals, which aren't counted, often outweigh it.", "The isomer shift is against Ir metal, from the density at the nucleus by a straight line that is fitted to the measured shifts of 7 sites. So few sites make the known error itself unsure, and five of them are complex ions, which we calculated in salts of our own choice.", "The remaining notes are on the crystal's structure and ground state.", "We don't give the band gap with spin–orbit coupling, which is in doubt."]}, "run_times": {"this_property": ["r²SCAN single point with electric field gradients (20 atoms, 768 k-points, spin-polarised): 2.1 min on 16 vCPUs (Intel Xeon).", "r²SCAN single point with electric field gradients on a coarser k-mesh as a check (20 atoms, 378 k-points, spin-polarised): 5.8 min on 16 vCPUs (Intel Xeon).", "r²SCAN single point (20 atoms, 420 k-points, spin-polarised): 3.0 min on 16 vCPUs (Intel Xeon).", "Together these used 2.9 vCPU-hours."]}}